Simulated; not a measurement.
{"formula": "Sc3Au2Hg3", "space_group": "P-62m", "property": "optical response and colour of a metal", "method": {"name": "r²SCAN", "program": "dft", "known_error": "In our tests on 21 metals, its reflectance near 633 nm missed the measured one by 4 percentage points in the median, but by 19 to 28 in copper, TiN and AuAl₂, and in an earlier test by 38 in VN."}, "notes": ["The spectrum is that of independent particles, without local fields or spin–orbit coupling. The free electrons' damping isn't calculated, but taken as 0.1 eV. The transitions between bands are smeared by 0.1 eV, and their lifetimes, which would smooth peaks and dips, are left out.", "A reflectance is a flat surface's at normal incidence, and the colour is that of its mirror reflection in daylight. They and ε are means over polarisations. The film is free-standing and has that mean ε, and the sunlight is AM1.5G. The sphere is far smaller than the wavelength, and a value for a range is a mean over photon energy. The dip is the lowest clear local minimum from 390 to 750 nm, and its place is only rough.", "r²SCAN puts the filled d bands of Au too high, so any transitions from them begin too low, in a true metal by some tenths of an eV.", "The lowest plasmon is taken as the first energy at which ε₁ rises through zero with an ε₂ under 2, or under 5 if that zero is sharp. The strongest peak of energy loss can lie far higher."], "values": {"unscreened_plasma_energy_of_free_electrons_eV": 4.74, "least_unscreened_plasma_energy_over_polarisations_eV": 3.79, "polarisation_of_plasmon_and_onset": "along c", "lowest_plasmon_eV": 5.29, "interband_onset_eV": null, "reflectance_percent": {"450 nm": 42, "550 nm": 53, "633 nm": 55, "650 nm": 57}, "permittivity_at_633_nm": {"ε1": -3.4, "ε2": 15}, "dip_in_reflectance": {"wavelength_nm": 460, "reflectance_percent": 42}, "interband_ε2": {"0.5 eV": 48, "0.75 eV": 35, "1 eV": 34, "1.25 eV": 25, "1.5 eV": 21, "2 eV": 15, "3 eV": 14, "5 eV": 5.3}, "plasmonic_quality_−ε1/ε2_at_633_nm": 0.22, "colour_CIELAB": {"L*": 77, "a*": -2, "b*": 10, "C*": 10}, "sunlight_absorbed_by_an_opaque_piece_percent": 38, "daylight_through_a_10_nm_film_percent": 30, "width_of_hyperbolic_range_eV": 0.0, "absorption_of_a_small_sphere_in_water_um2_per_um3": {"400 to 700 nm": 19, "700 to 1350 nm": 5.1}, "mean_interband_ε2_from_800_to_2500_nm": 31}, "structure": {"cell": {"a": 7.499, "c": 3.388}, "sites": [["Sc", "3f", 0.4097, 0, 0], ["Au", "2d", "1/3", "2/3", 0.5], ["Hg", "3g", 0.7681, 0, 0.5]], "relaxed_in": "r²SCAN", "starting_structure": "a calculated one from the Alexandria database"}, "ground_state": {"method": "r²SCAN", "program": "dft", "energy_above_hull_meV_per_atom": 0, "magnetic_order": "none"}, "notes_on_the_results": {"notes": ["The free electrons' plasma energy is 4.74 eV (3.8 across c and 6.2 along c). The plasmon is given for light polarised along c, where the crystal conducts best. That polarisation's ε₁ first rises through zero at 2.41 eV, but with an ε₂ of 8.7 that is too damped to count as a plasmon. The lowest zero that is sharp, or has little loss, is the plasmon at 5.29 eV. By axis, the lowest plasmons are: none under 8 eV (a zero at 2.70 eV is too damped) across c and 5.29 eV (a zero at 2.41 eV is too damped) along c.", "Up to 8 eV, the mean ε₂ of the transitions between bands has a local peak of 15 at 3.0 eV. For light polarised along c, the ε₂ of the transitions between bands is already over 1 at 0.3 eV, the lowest energy that is looked at, so no onset is given. A clear window, in which it stays under 1 just above the plasmon, is looked for only where the plasmon lies under 5 eV.", "At 633 nm, depending on the polarisation, it reflects 56% across c and 53% along c, a contrast of 4 points by the unrounded values.", "Between 0.5 and 5 eV, a small sphere of it in water absorbs with its most prominent peak at 2.57 eV, where its cross-section for each volume is 25 μm² per μm³ and ε is −2.9 + 10i for the polarisation that absorbs most. By 5 eV that cross-section has risen further, to 95. The sphere's plasmon needs ε₁ near −3.5 and a small ε₂.", "From 5.29 eV to 5.79 eV, ε₁ is negative for one polarisation and positive for another, and that is the widest of several such stretches. But to count as hyperbolic it has to be larger in size than ε₂ in both, and no such range is 0.05 eV wide. Within that stretch it comes nearest at 5.48 eV, where ε is −2.4 + 5.2i across c and 1.6 + 3.6i along c."]}, "run_times": {"this_property": ["r²SCAN single point with independent-particle optics (8 atoms, 468 k-points, 132 bands, k·p interpolation between the k-points): 2.1 min on 4 vCPUs (Intel Xeon)."]}}